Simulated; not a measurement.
{"formula": "SbSI", "space_group": "Pnma", "property": "orbital make-up of the electronic states", "method": {"name": "r²SCAN+rVV10, with Löwdin's projections of the states", "program": "our DFT code", "known_error": "In our tests on 61 crystals, our DFT code and VASP agreed within 0.05 eV on a centre and 1 point on a share nine times in ten, but another choice of orbitals often changes a share by 10 to 60% of itself, and typically moves a centre by 0.1 eV, or by 0.3 for an early metal's d and 0.7 for a metal's p."}, "notes": ["Our DFT code projects the states on free atoms' orbitals, made orthogonal by Löwdin's method, and our own script averages over energy, so counts and shares are approximate.", "A shell's centre is the mean energy of the middle 80% of its filled states, over all its element's atoms, and its marks are the means around their 10% and 90% points. Its count includes its share of the bonds, so a formally empty shell has one too.", "Energies are from the valence-band top, and states are counted down to −17 eV. A shell may have gaps between its marks, so its centre is a mean and needn't be a level. Weight in a distant band can pull a mark far out, and the centre too.", "The shares of the highest filled and the lowest empty state are means over any states that are degenerate with them. Those within 0.3 eV can differ, since a flatter band nearby can outweigh that state.", "The rest of the states lies in shells that aren't named, such as most elements' outer s, or in no orbital, as between the atoms.", "These states are calculated without spin–orbit coupling, which would split I 5p and Sb 5p.", "The remaining notes are on the crystal's structure and ground state.", "The gap in r²SCAN+rVV10 is typically 20 to 30% too narrow, by our tests.", "With spin–orbit coupling a gap in r²SCAN+rVV10 is usually too narrow, so it needn't be nearer the real one than the gap without."], "structure": {"cell": {"a": 10.133, "b": 4.073, "c": 9.502}, "sites": [["Sb", "4c", 0.1377, 0.25, 0.0814], ["S", "4c", 0.0247, 0.25, 0.8486], ["I", "4c", 0.1668, 0.25, 0.4488]], "relaxed_in": "r²SCAN+rVV10", "starting_structure": "a calculated one from the Materials Project"}, "values": {"filled_shells": {"Sb 5s": {"electrons_per_atom": 1.9, "centre_eV": -8.13, "lower_mark_eV": -12.8, "upper_mark_eV": -1.0}, "Sb 5p": {"electrons_per_atom": 2.4, "centre_eV": null, "lower_mark_eV": null, "upper_mark_eV": -1.8}, "S 3p": {"electrons_per_atom": 4.5, "centre_eV": -2.78, "lower_mark_eV": null, "upper_mark_eV": -0.8}, "I 5p": {"electrons_per_atom": 5.2, "centre_eV": -1.84, "lower_mark_eV": -3.9, "upper_mark_eV": -0.6}}, "shares_within_0.3_eV_of_the_valence_band_top_percent": {"I 5p": 50, "S 3p": 31, "Sb 5s": 15, "Sb 5p": 3, "the rest": 2}, "shares_within_0.3_eV_of_the_conduction_band_bottom_percent": {"Sb 5p": 63, "S 3p": 13, "I 5p": 11, "Sb 5s": 2, "the rest": 11}, "shares_of_the_highest_filled_state_percent": {"I 5p": 53, "S 3p": 29, "Sb 5s": 14, "Sb 5p": 2, "the rest": 1}, "shares_of_the_lowest_empty_state_percent": {"Sb 5p": 67, "S 3p": 9, "I 5p": 9, "Sb 5s": 2, "the rest": 13}}, "ground_state": {"method": "r²SCAN+rVV10", "program": "our DFT code", "energy_above_hull_meV_per_atom": 37, "magnetic_order": "none"}, "notes_on_the_results": {"notes": ["Part of Sb 5p lies far down, among the s bands, which pull its lower mark down to −11.6 eV, and can pull its centre too, which comes out at −4.25 eV, so neither is given as a value.", "Part of S 3p lies far down, among the s bands, which pull its lower mark down to −6.1 eV, so that isn't given as a value.", "The remaining notes are on the crystal's structure and ground state.", "The crystal lies 37 meV per atom above another structure of this formula, a measured one (COD 1537520) in space group Pnma too, whose strongest bonds, judged by their lengths, form chains."]}, "run_times": {"this_property": ["Our DFT code, r²SCAN+rVV10 single point with density of states (12 atoms, 54 k-points, 504-point k-mesh for the density of states): 33 s on 16 vCPUs (AMD EPYC)."]}}